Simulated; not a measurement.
{"formula": "AlF3", "space_group": "R-3c", "property": "a dopant's or impurity's charge states, levels and formation energy", "of": {"defect": "interstitial B"}, "series": ["Guests between the atoms in AlF3 (R-3c)", "B between the atoms in different crystals"], "results": {"r²SCAN": {"method": {"name": "r²SCAN supercell at one k-point, searched from several starting structures in PBEsol, corrected for its size, and set against HSE06's band edges, with the energies of the states that are stable or nearly so from a larger supercell of 152 atoms", "program": "VASP 6.6.1 for the supercells and the alignment of the band edges, and our DFT code for the host's permittivities, gap in HSE06 and competing phases, with our own scripts for the search, the relaxations and the size correction", "known_error": "As it's run here, against 10 measured levels of interstitials (all in Si or Ge), this method was 0.08 eV off on average, or 7% of the gap (18% at worst), where guessing mid-gap is 27% off. Any that it didn't find in the gap (2) count as at its edge. That passed our mark. The tests of the method as it's run here weren't blind: the calculation, and our rules for which values count, were refined after results on those cases had been seen, though nothing was fitted to them. Formation energies were checked only for 8 interstitial 3d metals in Si, and were 0.43 eV (16%) from measured ones on average, and mostly too low.", "formation_energies": "They are VASP's, all lowered by 0.20 eV, which is our DFT code's difference from it on single points at a charge of +1, each with its own elements. That is because VASP's PAW files here are lighter. At a charge of +3 the shifted energy still lies about 0.24 eV above our DFT code's."}, "values": {"host_band_gap_in_HSE06_eV": 10.52, "stable_charges": [3, 1, 0, -1], "transition_levels": [{"charges": "+3/+1", "above_valence_band_eV": 5.07, "below_conduction_band_eV": 5.45}, {"charges": "+1/0", "above_valence_band_eV": 6.21, "below_conduction_band_eV": 4.3}, {"charges": "0/-1", "above_valence_band_eV": 8.18, "below_conduction_band_eV": 2.34}], "formation_energy_with_fermi_level_at_valence_band_top_eV": {"+3": -10.79, "+2": -5.38, "+1": -0.65, "0": 5.56, "-1": 13.73, "-2": 24.82, "-3": 35.18}, "formation_energy_with_fermi_level_in_mid_gap_eV": 4.61, "growth_for_these_energies": {"favours_the_defect": "most", "chemical_potentials_from_elements_at_0_K_eV": {"B": 0.0}, "in_equilibrium_with": ["elemental B"]}, "unpaired_electrons": {"+3": 0, "+1": 0, "0": 1, "-1": 0}, "capture_of_a_carrier": {"charge_before": 2, "captures": "hole", "zero_phonon_line_eV": 5.4, "relaxation_energy_eV": 5.09, "classical_barrier_to_nonradiative_capture_eV": 0.0, "emission_peak_if_radiative_eV": null, "emission_width_at_300_K_eV": null}}, "bader_charges": {"method": "Bader's partition of r²SCAN's density in our DFT code, on VASP's structures and spins, in units of e. They are usually much smaller than formal charges.", "by_the_cell's_charge": {"+3": {"guest": 2.53, "nearest_neighbours": [{"element": "F", "count": 4, "mean_charge": -0.86, "in_the_perfect_crystal": -0.89}]}, "+1": {"guest": 1.02, "nearest_neighbours": [{"element": "F", "count": 3, "mean_charge": -0.88, "in_the_perfect_crystal": -0.89}]}, "0": {"guest": 0.13, "nearest_neighbours": [{"element": "F", "count": 1, "mean_charge": -0.85, "in_the_perfect_crystal": -0.89}]}, "−1": {"guest": -0.53, "nearest_neighbours": [{"element": "F", "count": 1, "mean_charge": -0.86, "in_the_perfect_crystal": -0.89}]}}}, "second_code": {"method": "Our DFT code repeated the stable states in r²SCAN as single points on VASP's structures and spins, with its own PAW files and its own energies of the elements. It then searched each for a lower electronic state, with the spin free and the atoms held. The structures, the band edges, any change in a larger supercell and any hydrogen-like estimate are taken from the first calculation, so those aren't checked.", "levels_above_valence_band": {"(+3/+1)": {"VASP_eV": 5.07, "dft_eV": 5.19, "difference_as_percent_of_the_gap": 1.2}, "(+1/0)": {"VASP_eV": 6.21, "dft_eV": 6.32, "difference_as_percent_of_the_gap": 1.0}, "(0/−1)": {"VASP_eV": 8.18, "dft_eV": 8.15, "difference_as_percent_of_the_gap": -0.2}}, "formation_energy_from_the_elements_in_mid_gap": {"VASP_eV": 4.81, "dft_eV": 4.61, "difference_as_percent": -4.2}, "search_by_charge": {"+3": "It found no state more than 0.05 eV lower.", "+1": "It found no state more than 0.05 eV lower.", "0": "It found no state more than 0.05 eV lower.", "−1": "It found no state more than 0.05 eV lower."}}, "g0w0": {"method": "Our DFT code ran G₀W₀ from r²SCAN, without spin–orbit coupling, on the host's own cell, with a k-mesh of 3×3×3, and on the defect's closed shells, with the supercell's 64 sites and one k-point. A closed shell's quasiparticle gives the level with the atoms held, and our own code corrects that for the cell's size, taking its charge as a point. VASP's energy of the relaxation that follows is added where an electron leaves, and subtracted where one arrives. A level that takes several electrons at once is the mean of its steps. These levels weren't converged in the cell's size or checked against measurements, and a d or f level can depend strongly on the functional from which G₀W₀ starts.", "host's_gap_eV": 13.68, "levels": {"(+3/+1)": {"r²SCAN's_level_as_percent_of_HSE06's_gap": 48, "G₀W₀'s_level_above_its_valence_band_eV": 7.07, "as_percent_of_its_gap": 52, "steps": [{"from_charge": 3, "to_charge": 2, "G₀W₀'s_level_with_the_atoms_held_eV": 10.99, "r²SCAN's_relaxation_energy_eV": 3.28, "change_in_a_larger_supercell_eV": -0.12}, {"from_charge": 1, "to_charge": 2, "G₀W₀'s_level_with_the_atoms_held_eV": 3.77, "r²SCAN's_relaxation_energy_eV": 2.8, "change_in_a_larger_supercell_eV": -0.01}]}, "(0/−1)": {"r²SCAN's_level_as_percent_of_HSE06's_gap": 78, "G₀W₀'s_level_above_its_valence_band_eV": 10.08, "steps": [{"from_charge": -1, "to_charge": 0, "G₀W₀'s_level_with_the_atoms_held_eV": 8.54, "r²SCAN's_relaxation_energy_eV": 1.66, "change_in_a_larger_supercell_eV": -0.12}]}}}}, "HSE06": {"method": {"name": "HSE06 supercell at one k-point, with the atoms relaxed from where r²SCAN left them after a search in PBEsol, and also from where the other hybrid did, and corrected for its size, with r²SCAN's changes of energy in a larger supercell of 152 atoms", "program": "Our DFT code, after the semilocal runs in VASP 6.6.1, with our own scripts for the search, the relaxations and the size correction", "known_error": "As it's run here, against 9 measured levels of interstitials (all in Si or Ge), this method was 0.13 eV off on average, or 12% of the gap (28% at worst), where guessing mid-gap is 26% off. Any that it didn't find in the gap (2) count as at its edge. That missed our pass mark, since it lacked over a fifth of the levels. It gave no value for 1 more. The tests of the method as it's run here weren't blind: the calculation, and our rules for which values count, were refined after results on those cases had been seen, though nothing was fitted to them."}, "values": {"host_band_gap_eV": 10.54, "stable_charges": [3, 1, 0, -1], "transition_levels": [{"charges": "+3/+1", "below_conduction_band_eV": 5.34}, {"charges": "+1/0", "above_valence_band_eV": 6.49, "below_conduction_band_eV": 4.05}, {"charges": "0/-1", "above_valence_band_eV": 8.0, "below_conduction_band_eV": 2.55}]}}, "DD-RSH-CAM": {"method": {"name": "DD-RSH-CAM supercell at one k-point, with the atoms relaxed from where r²SCAN left them after a search in PBEsol, and also from where the other hybrid did, and corrected for its size, with r²SCAN's changes of energy in a larger supercell of 152 atoms", "program": "Our DFT code, after the semilocal runs in VASP 6.6.1, with our own scripts for the search, the relaxations and the size correction", "known_error": "As it's run here, against 9 measured levels of interstitials (all in Si or Ge), this method was 0.23 eV off on average, or 20% of the gap (54% at worst), and mostly too high, where guessing mid-gap is 26% off. Any that it didn't find in the gap (2) count as at its edge. That missed our pass mark, since it lacked over a fifth of the levels. It gave no value for 1 more. The tests of the method as it's run here weren't blind: the calculation, and our rules for which values count, were refined after results on those cases had been seen, though nothing was fitted to them."}, "values": {"host_band_gap_eV": 15.53, "stable_charges": [3, 1, 0, -1, -3], "transition_levels": [{"charges": "+3/+1", "above_valence_band_eV": 8.62, "below_conduction_band_eV": 6.9}, {"charges": "+1/0", "above_valence_band_eV": 9.58, "below_conduction_band_eV": 5.94}, {"charges": "0/-1", "above_valence_band_eV": 11.52, "below_conduction_band_eV": 4.0}, {"charges": "-1/-3", "above_valence_band_eV": 14.31, "below_conduction_band_eV": 1.22}], "capture_of_a_carrier": {"charge_before": 0, "captures": "hole", "zero_phonon_line_eV": 9.58, "relaxation_energy_eV": 2.71, "mean_phonon_energy_meV": null, "huang_rhys_factor": null, "classical_barrier_to_nonradiative_capture_eV": null, "emission_peak_if_radiative_eV": 6.87, "emission_width_at_300_K_eV": null}}}}, "formation_energy_from_the_elements_in_mid_gap": {"about": "The guest comes from its element at 0 K, and any atom that it replaces returns to its own, so no compound limits their chemical potentials. The Fermi level is in the middle of HSE06's gap, and each method has its own lowest charge there. The elements have r²SCAN's structures and magnetic orders in each method, but for weak moments and moves worth under 0.05 eV, and any change that r²SCAN found in a larger supercell is added in each. Unless it's noted otherwise, the r²SCAN and rev-vdW-DF2 values are VASP's, shifted by our DFT code's difference from it on single points in r²SCAN. The HSE06 value comes from the same code and supercells as its levels, with no dispersion forces. The rev-vdW-DF2 value comes from single points in VASP on r²SCAN's structures and spins, at each charge within 0.5 eV of the lowest in r²SCAN. HSE06's and rev-vdW-DF2's formation energies haven't been checked against measurements. The shift of VASP's values is 0.20 eV downwards.", "r²SCAN": {"program": "VASP, shifted towards our DFT code", "charge": 1, "energy_eV": 4.61}, "HSE06": {"program": "our DFT code", "charge": 1, "energy_eV": 4.6, "by_charge_with_fermi_level_at_valence_band_top_eV": {"+3": -11.07, "+1": -0.67, "0": 5.82, "−1": 13.81}}, "rev-vdW-DF2": {"program": "VASP, shifted towards our DFT code", "charge": 1, "energy_eV": 4.21}, "agreement": {"on_the_sign": "they agree", "spread_eV": 0.4, "spread_as_percent_of_the_mean_size": 9}}, "explaining_quantities": {"about": "These are for the first supercell, and the charges that came out stable, except those whose energy is only an estimate. Each functional relaxes from the last one's structure, and stops once it's predicted to gain under 8 meV more (16 in r²SCAN, after its first step), so distances may be a few hundredths of an Å off its own minimum, or still the last one's. One k-point can split bonds that should be equal, by as much as 6% for a soft centre in a narrow gap, and so a splitting of that size doesn't show a real distortion. A guest's move off its site may be false too. Orbitals are Kohn–Sham ones at the supercell's one k-point, which misses the band edges, and count from that functional's own valence-band top with no correction for the cell's charge, so they aren't transition levels. The nearest atoms needn't all be bonded.", "host_band_edges_on_r²SCAN's_structure_with_the_mean_potentials_aligned": {"r²SCAN": {"valence_band_top_eV": 0.0, "conduction_band_bottom_eV": 9.08}, "HSE06": {"valence_band_top_eV": -1.18, "conduction_band_bottom_eV": 9.34}}, "host_static_permittivity_in_r²SCAN_principal_values": [4.7, 4.7, 5.0], "r²SCAN": {"moments_and_shares": "within VASP's atomic spheres", "by_charge": {"+3": {"nearest_atoms_Å": {"F": [1.36, 1.38, 1.4, 1.55]}, "largest_move_of_a_host_atom_Å": 1.84, "the_cell's_moment_μB": 0, "highest_filled_orbital": {"eV": 0.37, "percent_on_the_guest": 0}, "lowest_empty_orbital": {"eV": 8.68, "percent_on_the_guest": 0}}, "+1": {"nearest_atoms_Å": {"F": [1.46, 1.47, 1.47], "Al": [1.99]}, "largest_move_of_a_host_atom_Å": 1.18, "the_cell's_moment_μB": 0, "highest_filled_orbital": {"eV": 3.77, "percent_on_the_guest": 43}, "lowest_empty_orbital": {"eV": 9.54, "percent_on_the_guest": 3}}, "0": {"nearest_atoms_Å": {"F": [1.29, 2.58], "Al": [2.12, 2.12]}, "largest_move_of_a_host_atom_Å": 1.81, "the_cell's_moment_μB": 1, "moment_on_the_guest_μB": 0.32, "highest_filled_orbital": {"eV": 4.87, "percent_on_the_guest": 45}, "lowest_empty_orbital": {"eV": 7.07, "percent_on_the_guest": 44}}, "-1": {"nearest_atoms_Å": {"F": [1.37, 2.72], "Al": [2.02, 2.02]}, "largest_move_of_a_host_atom_Å": 1.81, "the_cell's_moment_μB": 0, "highest_filled_orbital": {"eV": 6.66, "percent_on_the_guest": 42}, "lowest_empty_orbital": {"eV": 9.02, "percent_on_the_guest": 62}}}}, "HSE06": {"moments_and_shares": "Hirshfeld's and Voronoi's, in our DFT code", "by_charge": {"+3": {"nearest_atoms_Å": {"F": [1.35, 1.37, 1.39, 1.54]}, "largest_move_of_a_host_atom_Å": 1.84, "the_cell's_moment_μB": 0, "highest_filled_orbital": {"eV": 0.37, "percent_on_the_guest": 0}, "lowest_empty_orbital": {"eV": 10.25, "percent_on_the_guest": 0}}, "+1": {"nearest_atoms_Å": {"F": [1.45, 1.46, 1.46], "Al": [2.0]}, "largest_move_of_a_host_atom_Å": 1.18, "the_cell's_moment_μB": 0, "highest_filled_orbital": {"eV": 4.38, "percent_on_the_guest": 45}, "lowest_empty_orbital": {"eV": 11.02, "percent_on_the_guest": 2}}, "0": {"nearest_atoms_Å": {"F": [1.28, 2.58], "Al": [2.12, 2.12]}, "largest_move_of_a_host_atom_Å": 1.8, "the_cell's_moment_μB": 1, "moment_on_the_guest_μB": 0.42, "highest_filled_orbital": {"eV": 5.45, "percent_on_the_guest": 47}, "lowest_empty_orbital": {"eV": 8.5, "percent_on_the_guest": 44}}, "-1": {"nearest_atoms_Å": {"F": [1.36, 2.72], "Al": [2.02, 2.02]}, "largest_move_of_a_host_atom_Å": 1.79, "the_cell's_moment_μB": 0, "highest_filled_orbital": {"eV": 7.13, "percent_on_the_guest": 44}, "lowest_empty_orbital": {"eV": 10.62, "percent_on_the_guest": 53}}}}, "DD-RSH-CAM": {"moments_and_shares": "Hirshfeld's and Voronoi's, in our DFT code", "by_charge": {"+3": {"nearest_atoms_Å": {"F": [1.31, 1.35, 1.38, 1.5]}, "largest_move_of_a_host_atom_Å": 1.86, "the_cell's_moment_μB": 0, "highest_filled_orbital": {"eV": 0.42, "percent_on_the_guest": 0}, "lowest_empty_orbital": {"eV": 15.24, "percent_on_the_guest": 0}}, "+1": {"nearest_atoms_Å": {"F": [1.42, 1.43, 1.44], "Al": [1.99]}, "largest_move_of_a_host_atom_Å": 1.14, "the_cell's_moment_μB": 0, "highest_filled_orbital": {"eV": 5.59, "percent_on_the_guest": 46}, "lowest_empty_orbital": {"eV": 15.97, "percent_on_the_guest": 2}}, "0": {"nearest_atoms_Å": {"F": [1.27, 2.52], "Al": [2.13, 2.13]}, "largest_move_of_a_host_atom_Å": 1.94, "the_cell's_moment_μB": 1, "moment_on_the_guest_μB": 0.43, "highest_filled_orbital": {"eV": 6.9, "percent_on_the_guest": 50}, "lowest_empty_orbital": {"eV": 13.71, "percent_on_the_guest": 44}}, "-1": {"nearest_atoms_Å": {"F": [1.35, 2.68], "Al": [2.02, 2.03]}, "largest_move_of_a_host_atom_Å": 1.92, "the_cell's_moment_μB": 0, "highest_filled_orbital": {"eV": 8.93, "percent_on_the_guest": 47}, "lowest_empty_orbital": {"eV": 15.67, "percent_on_the_guest": 50}}, "-3": {"nearest_atoms_Å": {"F": [1.51], "Al": [2.09, 2.13, 2.17]}, "largest_move_of_a_host_atom_Å": 2.06, "the_cell's_moment_μB": 0, "highest_filled_orbital": {"eV": 8.39, "percent_on_the_guest": 43}, "lowest_empty_orbital": {"eV": 16.23, "percent_on_the_guest": 4}}}}}, "structure": {"host": {"relaxed_in": "r²SCAN", "relaxed_by": "our DFT code", "cell": {"a": 4.884, "c": 12.484}, "sites": [["Al", "6b", 0, 0, 0], ["F", "18e", 0.4135, 0, 0.25]], "starting_structure": "a measured one from the Crystallography Open Database"}, "defect_in_r²SCAN": {"supercell_vectors_Å": [[-4.884, -8.459, 0.0], [-9.768, 0.0, 0.0], [-4.884, -2.82, -8.323]], "the_16_nearest_atoms_from_the_guest_by_charge_Å": {"+3": [["F", 0.56, -1.11, -0.55], ["F", -0.01, -0.03, 1.38], ["F", 0.52, 1.18, -0.55], ["F", -1.47, 0.23, -0.45], ["Al", -0.87, 1.7, -1.8], ["F", -0.39, 0.24, -2.69], ["F", -2.36, -0.92, 1.61], ["F", -0.46, -2.59, 1.48], ["F", 2.08, 1.65, 1.56], ["Al", -0.91, -1.33, 2.66], ["F", -1.33, 2.9, -0.6], ["Al", -3.25, 0.13, 0.47], ["F", 3.22, 0.5, -0.43], ["F", 2.68, -1.15, 1.55], ["Al", 3.21, 0.47, 1.29], ["F", -2.85, 1.55, 1.45]], "+1": [["F", -0.17, -1.17, -0.87], ["F", -0.43, 1.17, -0.77], ["F", -1.03, -0.12, 1.04], ["Al", 1.86, 0.28, 0.64], ["F", 1.82, -1.2, 1.57], ["F", 2.57, 0.39, -0.92], ["F", 1.72, 1.78, 1.47], ["F", -2.76, 0.51, -0.81], ["Al", -1.8, 1.62, -1.86], ["F", -1.28, 0.21, -2.85], ["F", -1.29, -2.57, 1.25], ["Al", -1.76, -1.23, 2.33], ["Al", 0.74, -2.61, -1.84], ["F", -0.58, 3.3, 1.22], ["F", 2.1, -2.86, -0.66], ["F", 1.79, -1.49, -2.79]], "0": [["F", -1.29, 0.0, 0.0], ["Al", 0.98, 1.51, 1.11], ["Al", 0.98, -1.51, -1.12], ["F", -0.46, 1.2, 2.24], ["F", -0.46, -1.19, -2.24], ["F", -0.08, -2.6, -0.04], ["F", -0.08, 2.61, 0.05], ["F", -1.04, -1.41, 2.06], ["F", -1.05, 1.4, -2.06], ["F", 1.97, 0.36, 2.09], ["F", 1.97, -0.35, -2.09], ["F", 2.36, -1.74, 0.01], ["F", 2.37, 1.75, -0.01], ["F", -2.59, 1.92, -0.01], ["F", -2.59, -1.92, 0.0], ["Al", -1.5, -2.87, 1.05]], "-1": [["F", -1.37, 0.0, 0.0], ["Al", 0.83, -1.49, -1.08], ["Al", 0.84, 1.49, 1.08], ["F", -0.6, 1.29, 2.32], ["F", -0.6, -1.28, -2.32], ["F", -1.13, -1.42, 2.07], ["F", -1.13, 1.42, -2.08], ["F", -0.14, -2.76, -0.03], ["F", -0.15, 2.76, 0.03], ["F", 1.88, 0.36, 2.13], ["F", 1.88, -0.36, -2.13], ["F", 2.33, -1.76, -0.03], ["F", 2.33, 1.77, 0.02], ["F", -2.66, -1.93, -0.01], ["F", -2.66, 1.94, -0.01], ["Al", -1.56, -2.87, 1.04]]}}}, "notes": {"on all the methods": ["Charges from +3 to −3 were calculated, in a supercell of 64 atoms whose images lie 9.8 Å apart. There, at one mean-value k-point, away from Γ, VASP relaxed 113 defect structures with PBEsol, and then, with r²SCAN, the best at each charge that the defect held. A relaxation stops, often at its first step in the second functional, once it is predicted to gain under 4 meV more in the first or 8 meV in the second (16 after its first step), and that gain is counted. One that runs out of steps may have up to 50 meV left. The size correction (after Kumagai and Oba) uses a static permittivity of 4.7 to 5.0 by axis. Of the structures in PBEsol, 60 began from random places, at charges of +3, +1, 0, −1 and −3, and three of these came to no usable end. Where PBEsol left other forms near the best there, the lowest few were relaxed in r²SCAN too. Last, eleven in PBEsol began from the best structure of a nearby charge. That stage, with its finds carried to nearby charges, lowered the first supercell's own state by 0.86 eV at +3, 0.78 eV at +2 and 0.30 eV at +1.", "Only its likeliest places and some random ones were calculated, so a lower one may have been missed.", "A guest that takes a host atom's site, and leaves that atom between the others, can count as this defect too, but the search often misses such forms. The values aren't compared with those of the two as separate defects, which may cost less.", "Only the nearest neighbours are listed, so longer bonds may be left out.", "Every value leaves out spin–orbit coupling, which in r²SCAN hardly changes the host's gap.", "The host was relaxed with its symmetry kept. On a coarser k-mesh that both codes took, VASP's gap with the supercell's PAW files differs from our DFT code's in HSE06 by −0.041 eV (−0.4%), and in DD-RSH-CAM by −0.172 eV (−1.1%). The conduction-band bottom is set by our DFT code's gap, so depths below it from VASP's cells would change by as much against VASP's own.", "DD-RSH-CAM's share of exact exchange comes from the electronic permittivity in r²SCAN, and wasn't made self-consistent. Fitted to the screening in the random-phase approximation on r²SCAN's bands, its inverse range is 1.55 Å⁻¹.", "The search can still miss a lower structure. In 91 settled defects of a random sample, twelve further random starting structures at each charge that they held lowered the least energy at some Fermi level by over 0.1 eV in 11, in r²SCAN's first supercell. The median of those falls was 0.4 eV (17% of the gap), and the largest 1.9 eV. Counting unstable charges too, 27 of 424 states fell by over 0.1 eV. This record's values include no such further random structures.", "At a charge of +1, the stage with random starts replaced the search's earlier state, for a gain of under 0.5 eV. That earlier state didn't go on to any larger supercell or hybrid, where it could be the lower. ", "To scale any error here, 0.1 eV is 0.95% of this crystal's gap in HSE06. The tests and other runs of ours that the methods' notes cite mostly used earlier builds of the programs."], "on r²SCAN": ["Aligned by the mean electrostatic potential, HSE06's valence-band top lies 1.18 eV below r²SCAN's, and its conduction-band bottom 0.26 eV above r²SCAN's, whose gap is 9.08 eV with the supercell's settings. Unless it is said below, a deep level stays put while those edges move, so its depth changes by that edge's shift.", "With r²SCAN, VASP also relaxed the states that are stable or nearly so in a larger supercell, of 152 atoms whose images lie 12.5 Å apart, and corrected them likewise. That changed their energies by +0.15 eV at +3, +0.03 eV at +2, +0.02 eV at +1, −0.06 eV at 0 and −0.18 eV at −1. The results include those changes, while the structures and the relaxation that follows a capture are the first cell's. Any other charge takes the change of the nearest one that was repeated. Counting from the valence-band top, the first cell alone gave (+3/+1) at 5.13 eV; (+1/0) at 6.29 eV; (0/−1) at 8.30 eV. A still larger cell might move (0/−1) by up to as much again, either way.", "The level (+3/+1) takes more than one electron at once (negative U), and there the charge +2 lies 0.33 eV higher.", "At a charge of +3, it has 4 F at 1.36 to 1.55 Å, and one Al atom has moved 1.8 Å away from it. At a charge of +1, it has 3 F at 1.47 Å, and one Al atom has moved 1.2 Å away from it. At a charge of 0, with one unpaired electron and 49% of the atoms' spin on one B, it has 1 F at 1.29 Å, and one F atom has moved 1.8 Å off its site. At a charge of −1, it has 1 F at 1.37 Å, and one F atom has moved 1.8 Å off its site.", "At a charge of −3 it or the atoms near it can rearrange, but the best such structure that was found misses being stable by 0.42 eV where it comes nearest: it has 1 F at 1.51 Å, and one F atom has moved 2.0 Å off its site.", "At a charge of +2 the defect can capture a hole from the valence-band top, which frees 5.40 eV. The atoms then move, by 5.9 amu^½ Å in mass-weighted distance, and give 5.09 eV to phonons, so the emission peaks at 0.31 eV. Of that relaxation, 1.49 eV is the correction for the cell's size, mostly for the ions' polarisation beyond it. The motion and its forces are only those within the cell. By the forces that set off that motion, the phonons' mean energy is 74 meV, and so the Huang–Rhys factor is 69. That makes the band 1.44 eV wide at half its height in the cold, and 1.53 eV at 300 K. The two states' parabolas cross 0.00 eV up, which is the classical barrier to capture without light. Any error in HSE06's gap passes into these energies. This capture is at the level (+3/+2), 5.40 eV above the valence-band top and 5.11 eV below the conduction-band bottom. That isn't among the levels above, since the state at a charge of +2 misses being stable by 0.33 eV where it comes nearest. In that state, with one unpaired electron and 53% of the atoms' spin on one B, it has 3 F at 1.40 Å, and one Al atom has moved 1.4 Å away from it. Stiff modes rule the phonons' mean energy, so the Huang–Rhys factor is a lower bound. By these energies so much of what the capture frees goes to phonons that it would hardly give light, so its peak and width are only for information. The hole is taken from its band's edge, though by this method it first traps itself in this crystal, by 1.62 eV, which would lower the zero-phonon line by as much. In our tests of an earlier version of this method in GaN, emission peaks were 0.15 to 0.9 eV too low, or 4 to 26% of its gap.", "With the Fermi level less than 3.60 eV above the valence-band top its energy is below zero, so it would form until it had pushed the Fermi level back.", "The size correction reaches 3.3 eV in the first supercell, so the energy at a charge of +3, +2 and −3 is less sure. HSE06 often makes so wide a gap too narrow, by a few tenths of an eV or, in the widest, by over 2 eV, so levels may lie further from one edge or both than is given, and one just inside the true gap may be missed. The edges' error also passes into the formation energies of charged states, and of those with a shallow or localised carrier.", "The chemical potentials rest on energies at 0 K in r²SCAN, by our DFT code, of the elements, the host and any competing phases, each relaxed within its symmetry and searched for lower magnetic states in small cells. Those phases were picked from lists of known and predicted crystals by earlier calculations and learned potentials' estimates, so one may have been missed. Unmeasured cells that seem to be only the host with a little of the guest weren't counted.", "At a charge of 0 and −1 it has in effect taken one F's site in the first supercell, so the atom without a site is the host's."], "on HSE06": ["Our DFT code then relaxed the perfect cell and nine of the defect's structures in HSE06, on the same lattice. The perfect cell's atoms moved by up to 0.01 Å, which gained 0.02 eV, and the defect's structures were given the same moves beforehand. The valence-band top and the gap of 10.54 eV are HSE06's by our DFT code for the crystal's own cell, whose atoms were relaxed likewise, but on a k-mesh and with its symmetry kept. That widened the gap by 0.03 eV.", "At each structure's end our DFT code searched for a lower electronic state, with the net spin free. The atoms were held in that search, so it can miss a state that is lower only once they have moved. For the states that count it found none more than 0.03 eV lower.", "At a charge of +3 the defect was also relaxed from the structure and spin that it has in DD-RSH-CAM, which gave no clearly lower state that it holds tightly. At a charge of −3 the defect was also relaxed from the structure and spin that it has in DD-RSH-CAM, which gave no clearly lower state that it holds tightly.", "With r²SCAN, VASP also relaxed the states that are stable or nearly so in a larger supercell, of 152 atoms whose images lie 12.5 Å apart, and corrected them likewise. That changed their energies by +0.15 eV at +3, +0.03 eV at +2, +0.02 eV at +1, −0.06 eV at 0 and −0.18 eV at −1. HSE06 wasn't run in that cell, and its energies at those charges are given the same changes. A still larger cell might move a level by up to as much again, either way. Any other charge takes the change of the nearest one that was repeated.", "As the Fermi level rises through the gap, the defect's charge goes from +3 to +1, then 0, then −1. (+3/+1) lies 5.20 eV above the valence-band top and 5.34 eV below the conduction-band bottom. It takes more than one electron at once (negative U), and there the charge +2 lies 0.47 eV higher. (+1/0) lies 6.49 eV above the valence-band top and 4.05 eV below the conduction-band bottom. (0/−1) lies 8.00 eV above the valence-band top and 2.55 eV below the conduction-band bottom.", "Counting from the valence-band top, the study from r²SCAN's energies, in HSE06's gap of 10.52 eV on r²SCAN's structure, has (+3/+1) at 5.07 eV; (+1/0) at 6.21 eV; (0/−1) at 8.18 eV.", "At a charge of +3, it has 4 F at 1.35 to 1.54 Å, and one Al atom has moved 1.8 Å away from it. At a charge of +1, it has 3 F at 1.46 Å, and one Al atom has moved 1.2 Å away from it. At a charge of 0, with one unpaired electron and 42% of the atoms' spin on one B, it has 1 F at 1.28 Å, and one F atom has moved 1.8 Å off its site. At a charge of −1, it has 1 F at 1.36 Å, and one F atom has moved 1.8 Å off its site.", "At a charge of −3 it can rearrange, but the best such structure that was found misses being stable by 0.12 eV where it comes nearest: it has 1 F at 1.50 Å, and one F atom has moved 2.0 Å off its site.", "The defect's own relaxation in HSE06 gained 0.03 eV at +3, 0.01 eV at +2, 0.01 eV at +1, 0.00 eV at 0, 0.00 eV at −1, 0.01 eV at −2 and 0.04 eV at −3.", "The following capture's numbers are only for information, and aren't settled, since one of its two states isn't counted as stable. At a charge of +2 the defect can capture a hole from the valence-band top, which frees 5.67 eV. The atoms then move, by 5.9 amu^½ Å in mass-weighted distance, and give 5.20 eV to phonons, so the emission peaks at 0.46 eV. Of that relaxation, 1.51 eV is the correction for the cell's size, mostly for the ions' polarisation beyond it. The motion and its forces are only those within the cell. By the forces that set off that motion, the phonons' mean energy is 80 meV, and so the Huang–Rhys factor is 65. That makes the band 1.52 eV wide at half its height in the cold, and 1.59 eV at 300 K. The two states' parabolas cross 0.01 eV up, which is the classical barrier to capture without light. Any error in HSE06's gap passes into these energies. This capture is at the level (+3/+2), 5.67 eV above the valence-band top and 4.88 eV below the conduction-band bottom. That isn't among the levels above, since the state at a charge of +2 misses being stable by 0.47 eV where it comes nearest. In that state, with one unpaired electron and 62% of the atoms' spin on one B and one Al, it has 3 F at 1.39 Å, and one Al atom has moved 1.5 Å away from it.", "HSE06 often makes so wide a gap too narrow, by a few tenths of an eV or, in the widest, by over 2 eV, so levels may lie further from one edge or both than is given, and one just inside the true gap may be missed.", "At a charge of 0 and −1 it has in effect taken one F's site in the first supercell, so the atom without a site is the host's."], "on DD-RSH-CAM": ["Our DFT code then relaxed the perfect cell and ten of the defect's structures in DD-RSH-CAM, on the same lattice. The perfect cell's atoms moved by up to 0.14 Å, which gained 0.98 eV, and the defect's structures were given the same moves beforehand. The valence-band top and the gap of 15.53 eV are DD-RSH-CAM's by our DFT code for the crystal's own cell, whose atoms were relaxed likewise, but on a k-mesh and with its symmetry kept. That widened the gap by 0.12 eV. DD-RSH-CAM's share of exact exchange falls from 100% at short range to 51% at long range, which is the inverse of the crystal's electronic permittivity, and is half way between at 0.3 Å.", "At each structure's end our DFT code searched for a lower electronic state, with the net spin free. The atoms were held in that search, so it can miss a state that is lower only once they have moved. For the states that count it found none more than 0.03 eV lower.", "At a charge of +3 the defect was also relaxed from the structure and spin that it has in HSE06, which gave no clearly lower state that it holds tightly. At a charge of +2 the defect was also relaxed from the structure and spin that it has in HSE06, which gave no clearly lower state that it holds tightly. At a charge of −3 the defect was also relaxed from the structure and spin that it has in HSE06, which gave no clearly lower state that it holds tightly.", "With r²SCAN, VASP also relaxed the states that are stable or nearly so in a larger supercell, of 152 atoms whose images lie 12.5 Å apart, and corrected them likewise. That changed their energies by +0.15 eV at +3, +0.03 eV at +2, +0.02 eV at +1, −0.06 eV at 0 and −0.18 eV at −1. DD-RSH-CAM wasn't run in that cell, and its energies at those charges are given the same changes. A still larger cell might move a level by up to as much again, either way. Any other charge takes the change of the nearest one that was repeated.", "As the Fermi level rises through the gap, the defect's charge goes from +3 to +1, then 0, then −1, then −3. (+3/+1) lies 8.62 eV above the valence-band top and 6.90 eV below the conduction-band bottom. It takes more than one electron at once (negative U), and there the charge +2 lies 0.57 eV higher. (+1/0) lies 9.58 eV above the valence-band top and 5.94 eV below the conduction-band bottom. (0/−1) lies 11.52 eV above the valence-band top and 4.00 eV below the conduction-band bottom. (−1/−3) lies 14.31 eV above the valence-band top and 1.22 eV below the conduction-band bottom. It takes more than one electron at once (negative U), and there the charge −2 lies 0.52 eV higher.", "Counting from the valence-band top, the study from r²SCAN's energies, in HSE06's gap of 10.5 eV, has (+3/+1) at 5.07 eV; (+1/0) at 6.21 eV; (0/−1) at 8.18 eV. That puts (+3/+1) 5.45 eV, (+1/0) 4.30 eV and (0/−1) 2.34 eV below HSE06's conduction-band bottom.", "At a charge of +3, it has 4 F at 1.31 to 1.50 Å, and one Al atom has moved 1.9 Å away from it. At a charge of +1, it has 3 F at 1.43 Å, and one Al atom has moved 1.1 Å away from it. At a charge of 0, with one unpaired electron and 43% of the atoms' spin on one B, it has 1 F at 1.27 Å, and one F atom has moved 1.9 Å off its site. At a charge of −1, it has 1 F at 1.35 Å, and one F atom has moved 1.9 Å off its site. At a charge of −3, it has 1 F at 1.51 Å, and one F atom has moved 2.1 Å off its site.", "The defect's own relaxation in DD-RSH-CAM gained 1.13 eV at +3, 0.42 eV at +2, 0.26 eV at +1, 0.64 eV at 0, 0.47 eV at −1, 0.45 eV at −2 and 0.51 eV at −3.", "At a charge of 0 the defect can capture a hole from the valence-band top, which frees 9.58 eV. The atoms then move, by 11.4 amu^½ Å in mass-weighted distance, and give 2.71 eV to phonons, so the emission peaks at 6.87 eV. Of that relaxation, 0.81 eV is the correction for the cell's size, mostly for the ions' polarisation beyond it. The motion and its forces are only those within the cell. Any error in DD-RSH-CAM's gap passes into these energies. So this capture's relaxation probably includes a step from one well to another, which one pair of parabolas doesn't describe, and no phonon energy, Huang–Rhys factor, barrier or width is given. This hybrid's light, as it's calculated here, wasn't checked against measurement.", "In our tests on seven alkali halides, DD-RSH-CAM's gap was within 0.45 eV of the measured one in five, and 0.8 and 1.3 eV too wide in the two fluorides. So this gap may be too wide, and levels may lie nearer one edge or both than is given.", "At a charge of −1 it has in effect taken one F's site in the first supercell, so the atom without a site is the host's."]}, "run_times": ["HSE06 single point, with a search for lower states, in our DFT code, 2 runs (64 to 65 atoms): 45 to 109 s each on 8 vCPUs (AMD EPYC).", "HSE06 relaxation, with a search for lower states, in our DFT code, 3 runs (64 to 65 atoms): 100 to 340 s each on 8 vCPUs (Intel Xeon).", "HSE06 band edges of the host in our DFT code (8 atoms): 6 s on 16 vCPUs (AMD EPYC).", "HSE06 relaxation of the host's own cell in our DFT code (8 atoms): 19 s on 8 vCPUs (AMD EPYC).", "HSE06 band edges of the host in our DFT code (8 atoms): 10 s on 8 vCPUs (AMD EPYC).", "HSE06 relaxation, with a search for lower states, in our DFT code, 7 runs (65 atoms): 11 to 17 s each on one H200.", "DD-RSH-CAM single point, with a search for lower states, in our DFT code, 2 runs (64 to 65 atoms): 108 to 190 s each on 8 vCPUs (AMD EPYC).", "DD-RSH-CAM relaxation, with a search for lower states, in our DFT code, 6 runs (64 to 65 atoms): 182 to 846 s each on 8 vCPUs (AMD EPYC, Intel Xeon).", "DD-RSH-CAM band edges of the host in our DFT code (8 atoms): 11 s on 16 vCPUs (AMD EPYC).", "DD-RSH-CAM relaxation of the host's own cell in our DFT code (8 atoms): 32 s on 8 vCPUs (AMD EPYC).", "DD-RSH-CAM band edges of the host in our DFT code (8 atoms): 18 s on 8 vCPUs (AMD EPYC).", "DD-RSH-CAM relaxation, with a search for lower states, in our DFT code, 7 runs (65 atoms): 18 to 24 s each on one H200.", "HSE06 single point of a reference in our DFT code (12 atoms): 20 s on 8 vCPUs (AMD EPYC).", "r²SCAN single point, with a search for lower states, in our DFT code, 5 runs (64 to 65 atoms): 21 to 30 s each on 8 vCPUs (AMD EPYC).", "r²SCAN single point of a reference in our DFT code (12 atoms): 13 s on 8 vCPUs (Intel Xeon).", "G₀W₀ of the host in our DFT code (8 atoms): 5 s on 16 vCPUs (AMD EPYC).", "G₀W₀ of a doped supercell in our DFT code, 3 runs (65 atoms): 41 to 67 s each on 16 vCPUs (AMD EPYC, Intel Xeon)."]}